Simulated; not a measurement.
{"formula": "Ag2SiP2", "space_group": "I-42d", "property": "phonon spectrum", "method": {"name": "harmonic phonons by finite displacements in r²SCAN", "program": "The DFT code for the forces and phonopy 4.13 for the interpolation, with our own scripts for the force constants and sums", "known_error": "In our tests of r²SCAN on insulators without moments, the highest optical frequency at Γ, without any longitudinal shift, was typically 1.3% from the measured one (91 crystals) and the entropy at 298 K 1.2% (62), with nine in ten within about 6 and 4%, but one soft polar mode was 30% too low."}, "notes": ["The force constants are from frozen waves at 4 distinct wavevectors, on a superlattice that is at least 12 Å across.", "The LO–TO splitting is from Born charges and ε∞ found by perturbation theory with r²SCAN.", "The optical frequencies at Γ are without the shift of the longitudinal modes.", "The sums over the modes are given whether or not the crystal survives to each temperature, and leave out anharmonicity and thermal expansion.", "An instability between the calculated wavevectors could be missed, as could a weak one to a uniform strain.", "The Debye temperature is that of a Debye spectrum with the same mean frequency, and can lie far from the usual one, which rests on the sound waves.", "The dispersion's lines are in the reciprocal axes of the conventional cell, and run from Γ up to the wave that doubles the primitive cell. A point with * is interpolated, which is least sure for the lowest branches, and can make a real mode imaginary. At ζ = 0 the longitudinal modes have their shift for that direction.", "Wavevectors q are in the reciprocal axes of the conventional cell."], "caution": "The crystal's structure or ground state is in some doubt; see the notes after the results.", "values": {"has_imaginary_modes": false, "highest_frequency_cm-1": 527, "optical_frequencies_at_gamma_cm-1": [41, 46, 50, 50, 60, 96, 97, 99, 99, 128, 140, 140, 232, 232, 254, 260, 260, 262, 285, 320, 388, 411, 461, 469, 469, 509, 509], "highest_longitudinal_frequency_at_gamma_cm-1": 527, "frequencies_at_zone_boundary_cm-1": {"q = (0, 0, 1)": [31, 31, 44, 44, 58, 58, 83, 83, 88, 88, 100, 100, 153, 153, 209, 209, 239, 239, 248, 248, 259, 259, 360, 360, 446, 446, 493, 493, 499, 499], "q = (1/2, 1/2, 0)": [34, 34, 46, 46, 57, 57, 73, 73, 90, 90, 102, 102, 160, 160, 199, 199, 246, 246, 248, 248, 269, 269, 354, 354, 434, 434, 495, 495, 501, 501], "q = (1/2, 0, 1/2)": [40, 40, 44, 45, 60, 60, 68, 71, 87, 91, 97, 99, 142, 150, 189, 220, 239, 241, 249, 259, 263, 273, 336, 377, 424, 447, 475, 498, 502, 508]}, "dispersion_cm-1": {"(ζ, 0, 0)": {"ζ = 0": [0, 0, 0, 41, 46, 50, 50, 60, 96, 97, 99, 99, 127, 140, 140, 232, 233, 254, 260, 262, 263, 285, 320, 388, 411, 461, 469, 472, 509, 527], "ζ = 1/2*": [33, 36, 43, 45, 56, 58, 62, 71, 90, 97, 99, 101, 139, 149, 179, 222, 238, 240, 256, 260, 260, 274, 340, 375, 428, 445, 477, 492, 506, 512], "ζ = 1": [31, 31, 44, 44, 58, 58, 83, 83, 88, 88, 100, 100, 153, 153, 209, 209, 239, 239, 248, 248, 259, 259, 360, 360, 446, 446, 493, 493, 499, 499]}, "(ζ, ζ, 0)": {"ζ = 0": [0, 0, 0, 41, 46, 50, 50, 60, 96, 97, 99, 99, 127, 140, 140, 232, 233, 254, 260, 262, 263, 285, 320, 388, 411, 461, 469, 472, 509, 527], "ζ = 1/4*": [32, 37, 43, 45, 51, 59, 68, 79, 82, 88, 101, 101, 141, 147, 154, 230, 237, 245, 246, 263, 269, 280, 330, 379, 422, 447, 475, 486, 506, 519], "ζ = 1/2": [34, 34, 46, 46, 57, 57, 73, 73, 90, 90, 102, 102, 160, 160, 199, 199, 246, 246, 248, 248, 269, 269, 354, 354, 434, 434, 495, 495, 501, 501]}, "(0, 0, ζ)": {"ζ = 0": [0, 0, 0, 41, 46, 50, 50, 60, 96, 97, 99, 99, 128, 140, 140, 232, 232, 260, 260, 262, 265, 285, 320, 388, 411, 469, 469, 472, 509, 509], "ζ = 1/2*": [36, 36, 42, 47, 58, 58, 74, 74, 90, 90, 95, 99, 145, 145, 145, 237, 237, 253, 253, 256, 259, 268, 332, 382, 422, 464, 479, 479, 505, 505], "ζ = 1": [31, 31, 44, 44, 58, 58, 83, 83, 88, 88, 100, 100, 153, 153, 209, 209, 239, 239, 248, 248, 259, 259, 360, 360, 446, 446, 493, 493, 499, 499]}}, "density_of_states": {"bin_width_cm-1": 40, "percent_of_modes": [6, 20, 13, 7, 3, 6, 18, 0, 4, 3, 4, 4, 12, 0]}, "mean_frequency_cm-1": 220, "mean_frequency_by_element_cm-1": {"Ag": 78, "Si": 346, "P": 298}, "debye_temperature_of_the_mean_frequency_K": 421, "widest_gap_cm-1": 35, "branch_groups": [{"branches": 12, "range_cm-1": [0, 102], "kinetic_energy_percent": {"Ag": 93}}, {"branches": 10, "range_cm-1": [127, 285], "kinetic_energy_percent": {"P": 66, "Si": 26}}, {"branches": 2, "range_cm-1": [320, 388], "kinetic_energy_percent": {"P": 95}}, {"branches": 6, "range_cm-1": [411, 527], "kinetic_energy_percent": {"Si": 53, "P": 47}}], "zero_point_energy_meV_per_atom": 40.9, "vibrational_free_energy_meV_per_atom": {"50 K": 40, "100 K": 35, "200 K": 15, "298 K": -15, "600 K": -147, "1000 K": -379}, "vibrational_entropy_J_per_K_mol_atoms": {"50 K": 5.9, "100 K": 13.3, "200 K": 24.8, "298 K": 33.1, "600 K": 49.4, "1000 K": 61.9}, "isochoric_heat_capacity_J_per_K_mol_atoms": {"50 K": 8.2, "100 K": 13.6, "200 K": 19.5, "298 K": 22.0, "600 K": 24.1, "1000 K": 24.6}, "isochoric_specific_heat_at_298_K_J_per_g_K": 0.36, "mean_on_site_force_constant_N_per_m": {"Ag": 53, "Si": 235, "P": 189}, "rms_displacement_along_one_axis_at_298_K_Å": {"Ag": 0.145, "Si": 0.082, "P": 0.091}, "rms_displacement_along_one_axis_at_0_K_Å": {"Ag": 0.051, "Si": 0.048, "P": 0.049}, "rms_displacement_by_axis_at_298_K_Å": {"Ag": {"c": 0.14, "perpendicular to c": 0.147}, "Si": {"c": 0.083, "perpendicular to c": 0.081}, "P": {"c": 0.1, "perpendicular to c": 0.086}}}, "structure": {"cell": {"a": 6.562, "c": 8.524}, "sites": [["Ag", "8d", 0.4483, 0.25, 0.125], ["Si", "4a", 0, 0, 0], ["P", "8d", 0.8302, 0.25, 0.125]], "relaxed_in": "r²SCAN", "starting_structure": "a calculated one from the Materials Project"}, "ground_state": {"method": "r²SCAN", "program": "dft", "energy_above_hull_meV_per_atom": 0, "magnetic_order": "none"}, "notes_on_the_results": {"notes": ["The zone's boundary is listed only where a wave doubles the cell. The softest mode there has 92% of its kinetic energy on Ag. Ag moves furthest.", "The remaining notes are on the crystal's structure and ground state.", "In r²SCAN, a gap as narrow as this crystal's is often half the real one, or less."]}, "run_times": {"this_property": ["r²SCAN single point (10 atoms, 8×8×8 k-mesh): 23 s on 4 vCPUs (AMD EPYC).", "r²SCAN single point, 38 runs: from 19 s (10 atoms, 8×8×8 k-mesh) to 53 s (20 atoms, 256 k-points) on 16 vCPUs (AMD EPYC), summing to 25 min.", "r²SCAN DFPT permittivity and Born charges with their ground state (10 atoms, 192 k-points, further k-points of its own for the field's response): 29 s on 16 vCPUs (AMD EPYC).", "phonopy, phonon spectrum and thermal properties from given force constants (10 atoms): 3 s on 4 vCPUs (AMD EPYC).", "phonopy, phonon density of states from given force constants (10 atoms): 2 s on 4 vCPUs (AMD EPYC).", "phonopy, phonon dispersion from given force constants (10 atoms): 1 s on 4 vCPUs (AMD EPYC).", "Together these used 6.8 vCPU-hours."]}}